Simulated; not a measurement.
{"formula": "ScHf2Ru3", "space_group": "P4/mmm", "property": "Bader charges", "method": {"name": "r²SCAN, with Bader's analysis of the density", "program": "our DFT code", "known_error": "In our tests on over 100 crystals, our DFT code's and VASP's mean charges of an element differed by 0.01 e in the median, and by about 0.3 e at most, in perchlorates, where our DFT code's match a calculation with all the electrons."}, "notes": ["Sites are numbered by element in the order of the structure's list, and are given only where an element's atoms differ by 0.05 e or more.", "A Bader charge is not an oxidation state: in a salt it's usually smaller, and in an alloy it also counts how the atoms share the space.", "Our own script averages the atoms' charges, and gives any maximum of the density on a bond between two like atoms of a non-metal or metalloid to those atoms.", "Electrons between the atoms, as in an electride, count as an atom's unless the density has a maximum there.", "The values leave out spin–orbit coupling."], "structure": {"cell": {"a": 3.219, "c": 9.657}, "sites": [["Sc", "1a", 0, 0, 0], ["Hf", "2g", 0, 0, 0.3304], ["Ru", "1d", 0.5, 0.5, 0.5], ["Ru", "2h", 0.5, 0.5, 0.1703]], "relaxed_in": "r²SCAN", "starting_structure": "a calculated one from the Alexandria database"}, "values": {"mean_charges_e": {"Sc": 1.52, "Hf": 1.56, "Ru": -1.55}, "charges_of_unlike_sites_e": {"Ru1": -1.5, "Ru2": -1.57}, "mean_basin_volumes_Å3": {"Sc": 10.1, "Hf": 12.8, "Ru": 21.5}}, "ground_state": {"method": "r²SCAN", "program": "our DFT code", "energy_above_hull_meV_per_atom": 0, "magnetic_order": "none"}, "run_times": {"this_property": ["Our DFT code, r²SCAN single point with Bader charges (6 atoms, 864 k-points): 20 s on 4 vCPUs (AMD EPYC)."]}}